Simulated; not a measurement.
{"formula": "Lu(CH3ON)2(HCO2)3", "space_group": "C2", "property": "dielectric response", "method": {"name": "r²SCAN perturbation theory, at 0 K", "program": "dft"}, "notes": ["Harmonic stretches of bonds to H lie several per cent above the real ones.", "Any group that turns in the real crystal, and would add to the static permittivity, is held here in one orientation.", "The indices and the reflectance, at normal incidence, hold well below the gap and above the vibrations, and the polarisability is by Clausius and Mossotti's relation. A single permittivity is a mean over directions, and the single index and the reflectance follow from the mean electronic permittivity. The principal indices are listed lowest first, and the birefringence is their spread.", "Tensors have x along a and y in the plane of a and b, and a Born tensor is that of the atom at its site's listed position, with a row for each direction of the field. An element's sites are numbered in the structure's order.", "The listed frequencies are harmonic, at Γ and transverse, with each degenerate set given once. Stability away from Γ wasn't calculated.", "The static permittivity is for a cell that keeps its shape, so it leaves out any part from a piezoelectric strain.", "The remaining notes are on the crystal's structure and ground state.", "Another structure of this formula may hold other molecules, as an isomer does, and then isn't a form of the same compound.", "The gap in r²SCAN is typically 20 to 30% too narrow, by our tests."], "caution": "The crystal's structure or ground state is in some doubt; see the notes after the results.", "values": {"static_permittivity": 6.24, "electronic_permittivity": 2.59, "ionic_permittivity": 3.65, "refractive_index": 1.61, "principal_refractive_indices": [1.581, 1.62, 1.627], "birefringence": 0.046, "reflectance_below_the_gap": 0.055, "electronic_polarisability_Å3_per_formula_unit": 19.8, "static_permittivity_tensor": [[7.28, 0, -0.45], [0, 5.3, 0], [-0.45, 0, 6.14]], "electronic_permittivity_tensor": [[2.52, 0, 0.05], [0, 2.62, 0], [0.05, 0, 2.63]], "born_charges_e": [{"site": "N", "mean": -1.01, "tensor": [[-0.62, 0.01, -0.11], [0.23, -1.08, 0.67], [-0.26, 0.31, -1.32]]}, {"site": "H1", "mean": 0.05, "tensor": [[0.18, 0, 0.06], [0, -0.13, 0], [0.04, 0, 0.11]]}, {"site": "H2", "mean": 0.02, "tensor": [[0.07, -0.11, -0.1], [-0.13, 0, -0.1], [-0.11, -0.08, 0.01]]}, {"site": "H3", "mean": 0.45, "tensor": [[0.44, 0.12, -0.03], [0.19, 0.68, 0.09], [-0.1, -0.01, 0.23]]}, {"site": "H4", "mean": -0.02, "tensor": [[0.03, 0.01, -0.07], [0.01, 0.05, 0.17], [-0.05, 0.18, -0.15]]}, {"site": "H5", "mean": 0.5, "tensor": [[0.42, -0.01, 0.1], [-0.03, 0.28, 0.16], [0.17, 0.26, 0.79]]}, {"site": "Lu", "mean": 4.1, "tensor": [[4.42, 0, -0.17], [0, 3.87, 0], [-0.02, 0, 3.99]]}, {"site": "C1", "mean": 1.59, "tensor": [[0.63, 0, -0.98], [0, 1.16, 0], [-1.06, 0, 2.98]]}, {"site": "C2", "mean": 1.4, "tensor": [[0.54, 0.14, 0.3], [0.23, 2.32, -0.86], [0.26, -1.11, 1.34]]}, {"site": "C3", "mean": 1.66, "tensor": [[2.69, 1.16, 0.25], [1.29, 1.23, -0.44], [0.15, -0.43, 1.08]]}, {"site": "O1", "mean": -1.49, "tensor": [[-0.93, -0.25, 0.59], [-0.13, -1.16, -0.07], [0.65, 0.49, -2.39]]}, {"site": "O2", "mean": -1.36, "tensor": [[-0.75, -0.06, -0.1], [-0.27, -2.24, 0.45], [0, 0.98, -1.1]]}, {"site": "O3", "mean": -1.41, "tensor": [[-2.34, 0.49, -0.57], [0.82, -0.95, 0.18], [-0.15, -0.11, -0.92]]}, {"site": "O4", "mean": -1.61, "tensor": [[-2.15, -1.14, 0.28], [-1.03, -1.57, 0.35], [-0.04, 0.22, -1.11]]}], "infrared_active_frequencies_cm-1": [77, 97, 103, 108, 120, 123, 124, 131, 143, 147, 157, 160, 172, 174, 180, 189, 193, 210, 212, 219, 226, 230, 243, 252, 260, 262, 267, 282, 289, 293, 633, 634, 634, 683, 769, 784, 798, 831, 835, 1049, 1056, 1059, 1066, 1067, 1141, 1148, 1370, 1371, 1380, 1385, 1390, 1390, 1394, 1400, 1411, 1422, 1562, 1600, 1612, 1616, 1625, 1708, 1728, 2982, 2984, 3045, 3050, 3118, 3370, 3372, 3539, 3543], "permittivity_that_each_adds": [0.29, 0.05, 0.05, 0.06, 0.05, 0.21, 0.02, 0.07, 0.23, 0.0, 0.0, 0.11, 0.69, 0.26, 0.41, 0.14, 0.05, 0.07, 0.03, 0.0, 0.07, 0.07, 0.05, 0.08, 0.05, 0.04, 0.0, 0.01, 0.0, 0.04, 0.06, 0.07, 0.01, 0.0, 0.01, 0.01, 0.01, 0.01, 0.0, 0.0, 0.0, 0.0, 0.0, 0.0, 0.0, 0.0, 0.02, 0.01, 0.0, 0.01, 0.0, 0.0, 0.0, 0.01, 0.0, 0.01, 0.03, 0.0, 0.01, 0.03, 0.04, 0.04, 0.02, 0.0, 0.0, 0.0, 0.0, 0.0, 0.01, 0.0, 0.0, 0.01], "other_optical_frequencies_cm-1": [], "highest_polar_longitudinal_frequency_cm-1": 3555}, "structure": {"cell": {"a": 11.142, "b": 7.02, "c": 6.472, "beta": 108.87}, "sites": [["N", "4c", 0.151, 0, 0.9665], ["H", "2a", 0, 0.3938, 0], ["H", "4c", 0.0089, 0.0236, 0.6787], ["H", "4c", 0.1245, 0.8623, 0.9706], ["H", "4c", 0.1867, 0.8456, 0.3822], ["H", "4c", 0.2208, 0.0586, 0.094], ["Lu", "2b", 0, 0.4818, 0.5], ["C", "2a", 0, 0.5492, 0], ["C", "4c", 0.0873, 0.1008, 0.7954], ["C", "4c", 0.2378, 0.7782, 0.5399], ["O", "4c", 0.0037, 0.6335, 0.83], ["O", "4c", 0.111, 0.2695, 0.7627], ["O", "4c", 0.1478, 0.3156, 0.3708], ["O", "4c", 0.1743, 0.6672, 0.6187]], "relaxed_in": "r²SCAN", "starting_structure": "a measured one from the Crystallography Open Database"}, "ground_state": {"method": "r²SCAN", "program": "dft", "energy_above_hull_meV_per_atom": 119, "magnetic_order": "none"}, "notes_on_the_results": {"notes": ["Of the 3.65 that the ions add to the mean permittivity, 0.69 comes from the vibration at 172 cm⁻¹ (kinetic energy 56% O and 23% Lu), 0.41 from that at 180 cm⁻¹ (42% O, 19% C, 18% H and 17% N) and 0.29 from that at 77 cm⁻¹ (46% N, 19% C, 12% H, 12% Lu and 11% O). The polar vibrations' mean frequency, weighted by what each adds and taken over inverse squares, is 149 cm⁻¹.", "The lowest optical vibration's kinetic energy is 46% N, 19% C, 12% H, 12% Lu and 11% O, and the highest one's 91% H.", "The remaining notes are on the crystal's structure and ground state.", "Another structure of this formula, a measured one (COD 4512642) in space group C222_1, lies 7 meV per atom below the crystal."], "on_the_method": {"known_error": "In our tests against measurements, in r²SCAN, electronic permittivities of main-group and closed-shell compounds were typically 4% too high (65 crystals), and static ones under 20 were 4% off (85, mostly measured at room temperature), but no tested crystal was molecular or hydrogen-bonded."}}, "run_times": {"this_property": ["r²SCAN DFPT Γ-point phonons, permittivity and Born charges with their ground state (25 atoms, 48 k-points, further k-points of its own for the field's response): 75 s on 16 vCPUs (Intel Xeon)."]}}